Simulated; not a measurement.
{"formula": "BaFeO4", "space_group": "Pnma", "property": "band gap", "method": {"name": "HSE06, without phonons or spin–orbit coupling", "program": "dft", "known_error": "In our tests on 44 magnetic insulators of 3d metals, HSE06 missed the measured gap, mostly an edge of absorption, by 0.7 eV on average, and was usually too wide."}, "notes": ["HSE06's band edges were sought on its k-mesh, at points where the ground state's bands lie at or near their edges, and where its own levels pointed to a narrower gap. So a place that symmetry doesn't fix is usually taken from those bands, and is only rough.", "Excitations within a partly filled d shell can absorb light far below this gap.", "Coordinates of k are in the reciprocal axes of the conventional cell.", "The remaining notes are on the crystal's structure and ground state.", "r²SCAN+U can choose the wrong magnetic order, or give one to a crystal that really has none."], "values": {"band_gap_eV": 3.27, "gap_type": "indirect, but nearly direct", "valence_top_at": "Γ", "conduction_bottom_at": "near k = (0.33, 0.5, 0.25)", "least_direct_gap_eV": 3.29, "least_direct_gap_at": "near k = (0.25, 0.5, 0.44)", "sizes_of_the_largest_moments_within_atomic_spheres_μB": {"Fe": 1.46}}, "structure": {"cell": {"a": 9.108, "b": 5.465, "c": 7.318}, "sites": [["Ba", "4c", 0.1822, 0.25, 0.1566], ["Fe", "4c", 0.0626, 0.25, 0.6929], ["O", "4c", 0.1933, 0.25, 0.54], ["O", "4c", 0.3971, 0.25, 0.89], ["O", "8d", 0.0843, 0.0079, 0.8244]], "relaxed_in": "r²SCAN+U (U = 2.5 eV on Fe)", "starting_structure": "a calculated one from the Materials Project"}, "ground_state": {"method": "r²SCAN+U", "program": "dft", "energy_above_hull_meV_per_atom": 122, "band_gap_eV": 1.92, "magnetic_order": "antiferromagnetic"}, "run_times": {"this_property": ["HSE06 single point with band energies (24 atoms, 24 k-points, bands at 8 k-points, spin-polarised): 3.2 min on 16 vCPUs (Intel Xeon)."]}}